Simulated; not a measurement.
{"formula": "Tl2Pb2NpO6", "space_group": "C2/m", "property": "electric field gradients and quadrupole couplings", "method": {"name": "r²SCAN+U (U = 1 eV on Np)", "program": "dft", "known_error": "In our tests on 74 crystals, none a known magnet or with a U, 83 quadrupole couplings lay typically 10% from the measured ones, but small ones can be far off, and in four salts with nearly degenerate d orbitals Fe's Mössbauer splittings were mostly 1.6 to 3 times too large."}, "notes": ["The gradients are for atoms at rest. Vzz is the tensor's principal value of largest size. A coupling is the size of eQVzz/h, for the isotope's tabulated quadrupole moment Q (Stone, IAEA, INDC(NDS)-0833, 2021). A site's number counts its element's sites in the structure's order.", "Spin–orbit coupling is left out, which can move the gradients at and beside Tl, Pb and Np. In our tests it moved some heavy elements' by next to nothing, and Bi's in Bi₂Se₃ by over half.", "We haven't compared a gradient at Tl and Pb with measurement, so the known error doesn't cover it.", "The gradients are those of the magnetic state, whose order, uneven filling of the orbitals or slight distortion can give a site a gradient or an asymmetry that the structure's symmetry forbids. Where it makes a site's atoms differ, the largest is given. An NQR line leaves out the hyperfine field of that order, which would split it.", "The remaining notes are on the crystal's structure and ground state.", "The ground state's moments on neptunium are the spins alone, without the orbital moments that spin–orbit coupling brings. The real moments on neptunium, and their order, may be quite different, or they may vanish.", "With spin–orbit coupling a gap in r²SCAN+U is usually too narrow, so it needn't be nearer the real one than the gap without.", "r²SCAN+U can choose the wrong magnetic order, or give one to a crystal that really has none."], "caution": "Some of these results are doubtful; see the notes after them.", "values": {"sites": {"Tl": {"Vzz_1e21_V_per_m2": 8.48, "asymmetry": 0.72}, "Pb": {"Vzz_1e21_V_per_m2": 24.6, "asymmetry": 0.86}, "Np": {"Vzz_1e21_V_per_m2": null}, "O1": {"Vzz_1e21_V_per_m2": 2.06, "asymmetry": 0.21, "Vzz_axis": "at 16° to its shortest bond (to Np)", "isotope": "17O", "quadrupole_coupling_size_MHz": 1.27, "highest_NQR_line_MHz": 0.378}, "O2": {"Vzz_1e21_V_per_m2": 2.25, "asymmetry": 0.87, "Vzz_axis": "at 62° to its shortest bond (to Np)", "isotope": "17O", "quadrupole_coupling_size_MHz": 1.4, "highest_NQR_line_MHz": 0.377}}}, "structure": {"cell": {"a": 6.699, "b": 10.413, "c": 6.594, "beta": 104.4}, "sites": [["Tl", "4g", 0, 0.178, 0], ["Pb", "4h", 0, 0.3308, 0.5], ["Np", "2c", 0, 0, 0.5], ["O", "4i", 0.159, 0, 0.2814], ["O", "8j", 0.1864, 0.1525, 0.6596]], "relaxed_in": "r²SCAN+U (U = 1 eV on Np)", "starting_structure": "a calculated one from the Alexandria database"}, "ground_state": {"method": "r²SCAN+U", "program": "dft", "energy_above_hull_meV_per_atom": 71, "magnetic_order": "ferromagnetic", "kind_of_order_is_decided_in_this_method": false}, "notes_on_the_results": {"notes": ["In 10²¹ V/m², Vzz comes out as −38.3 (asymmetry 0.39) at Np. That isn't given as a value, since the f shell may be partly filled, and this calculation can't be relied on for which of its orbitals are filled.", "By Löwdin's projections, O1's p orbital along the axis of Vzz holds 1.52 electrons, and the two across it 1.61 each on average; O2's p orbital along the axis of Vzz holds 1.58 electrons, and the two across it 1.63 each on average. These counts move charge from anions to cations, so they compare only between sites with like neighbours, and to about 0.03 electron. In our tests an imbalance of under 0.2 electron followed the gradient poorly.", "Where the asymmetry is near 1, Vzz's sign and axis say little.", "The remaining notes are on the crystal's structure and ground state.", "The magnetic order is undecided, since the lowest states are too close to rank with confidence.", "The gap depends on the order: in r²SCAN+U and on the same k-points, another state, with opposed spins and no net moment, has a gap that is 0.13 eV wider.", "The electrons with a U may settle in several states, and this is the lowest that a search found in this cell."]}, "run_times": {"this_property": ["r²SCAN+U single point with electric field gradients (11 atoms, 192 k-points, spin-polarised): 37 s on 16 vCPUs (Intel Xeon).", "r²SCAN+U single point (11 atoms, 192 k-points, spin-polarised): 47 s on 16 vCPUs (Intel Xeon).", "Together these used 22 vCPU-minutes."]}}